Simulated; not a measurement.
{"material": "Hf0.5Zr0.5O2 with Ga on 6.25% of the cation sites and compensating vacancies on 1.56% of the O sites, as a (001) film at -1% biaxial strain", "series": ["Hf0.5Zr0.5O2 with 2 X on cation sites and 1 anion vacancy, in a cell of 32 formula units, as a (001) film at -1% strain: the element X changes", "Hf0.5Zr0.5O2 with 2 Ga on cation sites and 1 anion vacancy, in a cell of 32 formula units, as a (001) film: the strain changes", "Fluorite oxides with 2 Ga on cation sites and 1 anion vacancy, in a cell of 32 formula units, as a (001) film at -1% strain: the host changes"], "method": "Plane-wave PAW DFT in our DFT code, with static nuclei, in a neutral periodic cell of 32 formula units, Hf15Zr15Ga2O63. Structures were searched with the learned potential PET-MAD, which also proposed the steps, and relaxed on r²SCAN+rVV10's forces at the k-point (¼, ¼, ¼). Values in r²SCAN, PBEsol and LDA are each relaxed again in that functional, on its own lattice, and HSE06's are single points on the r²SCAN+rVV10 structures. Energies, gaps and charges are taken on four k-points that include Γ, after a search for lower electronic states, which also tries spin in the main method, and in the others if the gap is narrow. A gap is between the last filled and the first empty level there, a defect's included. The smooth cutoff is centred at 570 eV, or 510 eV in HSE06. The film is a bulk cell with no surfaces, whose plane is held at this strain from the same composition's stress-free polar phase (positive is tensile). It can stretch and shear out of that plane. The polar phase's long axis is a, its polar and spacer layers alternate along b, and its polar axis is c. Space groups are those of the pure oxides. The starting state was tested for a plateau by relaxing its atoms further, towards 0.001 eV/Å, and then its cell if they moved, and any fall of over 0.5 meV per formula unit was kept. The reversed states and any minimum on a route weren't tested so. The cations are in one fixed quasi-random arrangement. Coordinations are Hoppe's effective ones, with their weighted bond lengths. The dopants' and vacancies' sites aren't searched again in the reversed state, so it can differ in energy. Uniform reversal is a climbing elastic band on which the rows of anions along c are held in step, as is the ions' net shift along a and b. The atoms are otherwise free. A barrier is its top over the starting state. That top wasn't tested for a second unstable direction, so a lower way may lie beside it. The polarisation is half the charge that a reversal moves along c, by Berry phases. Those phases, and the images' and the reversed state's energies, are at (¼, ¼, ¼). The steepest slope is the field along c at which the band's own path would run downhill throughout. Nothing is relaxed in a field, so it only estimates the intrinsic coercive field. Real films switch by nuclei and moving walls, at lower fields. The free path holds no atoms, and its barrier depends on the cell's size. It was searched with PET-MAD, on which its way between the saddles rests. The other methods have only the saddle that is highest in the main one.", "known_errors": ["The checks against measurements give mean differences, for r²SCAN+rVV10 unless another method is named. Our marks were set beforehand. A value's is in brackets, and changes between compositions or stresses have to be within 50% of their size, with 80% going the right way.", "The polarisation by the tetragonal route, against spontaneous ones inferred from Y-doped HfO2 films: 12% off on 3 values (mark 20%). This met our marks.", "That polarisation, against √3 times the remanent one of (111) HfO2 films with Ce, Y or Zr: 2.1 times as large on 5 values (mark 20%); the changes are 46% off; 2 of 2 go the right way. This missed our marks. A remanent value counts only the part of a film that is polar and switches.", "The steepest slope of a uniform reversal's energy against its polarisation, on the route where it's least, against the coercive fields along c of (111) HfO2 films with Ce, Y or Zr: 7.7 times as large on 5 values (mark 50%). This missed our marks. Films switch by nuclei and moving walls.", "Barriers have no measured values. Other dopants weren't checked, nor the effects of vacancies or strain.", "VASP's r²SCAN+rVV10 differs by 4% on 22 barriers (of 74 meV per formula unit on average).", "In undoped crystals, on 24 barriers (of 106 meV per formula unit on average), the differences from the RPA are 5% for r²SCAN+rVV10, 7% for r²SCAN, 5% for PBEsol, 9% for LDA and 12% for HSE06.", "The free path is searched twice, the second time harder, and the lower sound one is kept. ", "Our DFT code warns that the Berry phases' mesh is coarse, but 2×2×4 k-points changed 15 polarisations by 0.3% at most.", "Another quasi-random arrangement of the dopants changed 48 uniform barriers by 11% on average, and 37 meV per formula unit at most."], "starting_state": {"r²SCAN+rVV10": {"a_b_c_A": [5.191, 4.977, 5.091], "angles_deg": [90.2, 90.3, 90.0], "volume_per_cation_site_A3": 32.88, "by_element": {"Ga": {"coordination": 5.1, "bond_A": 1.968, "bader_charge_e": 2.01}, "Hf": {"coordination": 6.7, "bond_A": 2.122, "bader_charge_e": 2.73}, "Zr": {"coordination": 6.6, "bond_A": 2.13, "bader_charge_e": 2.68}, "O": {"coordination": 3.4, "bond_A": 2.116, "bader_charge_e": -1.35}}, "mean_anion_shifts_from_fluorite_A": {"tetragonal_along_a": 0.339, "polar_along_c": 0.255, "antipolar_along_c": 0.256}, "mean_stress_in_the_plane_GPa": -4.5}, "gap_eV": {"r²SCAN+rVV10": 4.08, "HSE06": 5.21}}, "uniform_reversal": {"by the tetragonal structure": {"motion": "The threefold oxygens go back through their fluorite sites, and the same layers end polar.", "barrier_meV_per_formula_unit": {"r²SCAN+rVV10": 50.7, "r²SCAN": 51.5, "PBEsol": 47.0, "LDA": 48.5, "HSE06": 46.1}, "polarisation_uC_per_cm2": {"r²SCAN+rVV10": 48.6, "r²SCAN": 46.7, "PBEsol": 49.4, "LDA": 50.8}, "steepest_slope_as_a_field_there_and_back_MV_per_cm": {"r²SCAN+rVV10": [7.7, 5.2], "r²SCAN": [11.2, 6.4], "PBEsol": [7.2, 4.9], "LDA": [8.8, 5.4]}, "reversed_state's_energy_meV_per_formula_unit": {"r²SCAN+rVV10": 38.4, "r²SCAN": 36.7, "PBEsol": 35.3, "LDA": 39.2}, "r²SCAN+rVV10": {"tetragonal_minimum": "yes", "anions'_mean_travel_against_the_cations_A": 0.506, "effective_charge_of_an_anion_over_that_travel_e": -2.0, "images": {"charge_switched_uC_per_cm2": [0.0, 6.3, 13.0, 19.8, 26.4, 35.6, 45.7, 57.4, 67.8, 79.0, 84.4, 91.0, 97.1], "energy_meV_per_formula_unit": [0.0, 4.7, 14.8, 23.8, 26.8, 22.0, 17.4, 25.6, 41.5, 51.0, 49.0, 42.4, 38.4], "largest_force_left_eV_per_A": 0.03}}, "top": {"r²SCAN+rVV10": {"a_b_c_A": [5.191, 4.977, 5.102], "angles_deg": [89.9, 89.5, 90.0], "volume_per_cation_site_A3": 32.95, "by_element": {"Ga": {"coordination": 4.8, "bond_A": 1.956, "bader_charge_e": 2.02}, "Hf": {"coordination": 6.4, "bond_A": 2.113, "bader_charge_e": 2.73}, "Zr": {"coordination": 6.3, "bond_A": 2.118, "bader_charge_e": 2.68}, "O": {"coordination": 3.2, "bond_A": 2.107, "bader_charge_e": -1.35}}, "mean_anion_shifts_from_fluorite_A": {"tetragonal_along_a": 0.315, "polar_along_c": -0.151, "antipolar_along_c": -0.14}, "mean_stress_in_the_plane_GPa": -5.7}, "gap_eV": {"r²SCAN+rVV10": 4.08, "HSE06": 5.21}}}, "with the layers changing roles": {"motion": "The spacer layers turn polar as the polar ones turn into spacers. Halfway is the Pbcn structure, or the tetragonal one where the antipolar shift vanishes.", "barrier_meV_per_formula_unit": {"r²SCAN+rVV10": 46.6, "r²SCAN": 44.6, "PBEsol": 44.6, "LDA": 44.2, "HSE06": 43.1}, "polarisation_uC_per_cm2": {"r²SCAN+rVV10": 48.4, "r²SCAN": 46.6, "PBEsol": 49.2, "LDA": 50.7}, "steepest_slope_as_a_field_there_and_back_MV_per_cm": {"r²SCAN+rVV10": [8.6, 6.5], "r²SCAN": [8.6, 6.1], "PBEsol": [8.2, 6.2], "LDA": [7.7, 5.8]}, "reversed_state's_energy_meV_per_formula_unit": {"r²SCAN+rVV10": 25.5, "r²SCAN": 24.0, "PBEsol": 24.4, "LDA": 27.7}, "antipolar_shift_near_halfway_A": {"r²SCAN+rVV10": 0.02, "r²SCAN": 0.03, "PBEsol": 0.02, "LDA": 0.02}, "r²SCAN+rVV10": {"anions'_mean_travel_against_the_cations_A": 0.505, "effective_charge_of_an_anion_over_that_travel_e": -2.0, "images": {"charge_switched_uC_per_cm2": [0.0, 10.8, 20.8, 29.2, 35.8, 39.8, 42.7, 48.4, 55.0, 63.5, 72.4, 85.7, 96.8], "energy_meV_per_formula_unit": [0.0, 12.0, 27.9, 32.6, 31.1, 29.6, 28.8, 29.3, 33.9, 42.1, 46.7, 36.5, 25.5], "largest_force_left_eV_per_A": 0.03}}, "top": {"r²SCAN+rVV10": {"a_b_c_A": [5.191, 4.977, 5.095], "angles_deg": [89.8, 88.6, 90.0], "volume_per_cation_site_A3": 32.9, "by_element": {"Ga": {"coordination": 4.8, "bond_A": 1.945, "bader_charge_e": 2.01}, "Hf": {"coordination": 6.4, "bond_A": 2.113, "bader_charge_e": 2.73}, "Zr": {"coordination": 6.3, "bond_A": 2.123, "bader_charge_e": 2.69}, "O": {"coordination": 3.2, "bond_A": 2.107, "bader_charge_e": -1.35}}, "mean_anion_shifts_from_fluorite_A": {"tetragonal_along_a": 0.303, "polar_along_c": -0.115, "antipolar_along_c": 0.115}, "mean_stress_in_the_plane_GPa": -5.4}, "gap_eV": {"r²SCAN+rVV10": 4.09, "HSE06": 5.21}}}, "across the cation planes": {"motion": "The threefold oxygens go on through a plane of cations, by the Pbcm structure. That moves charge the opposite way to the other two routes.", "barrier_meV_per_formula_unit": {"r²SCAN+rVV10": 134.9, "r²SCAN": 147.1, "PBEsol": 135.6, "LDA": 132.8, "HSE06": 162.3}, "polarisation_uC_per_cm2": {"r²SCAN+rVV10": 70.3, "r²SCAN": 71.3, "PBEsol": 69.7, "LDA": 70.5}, "steepest_slope_as_a_field_there_and_back_MV_per_cm": {"r²SCAN+rVV10": [15.6, 13.6], "r²SCAN": [16.5, 14.4], "PBEsol": [15.8, 14.0], "LDA": [16.7, 15.1]}, "reversed_state's_energy_meV_per_formula_unit": {"r²SCAN+rVV10": 8.6, "r²SCAN": 8.1, "PBEsol": 7.4, "LDA": 8.2}, "r²SCAN+rVV10": {"anions'_mean_travel_against_the_cations_A": 0.736, "effective_charge_of_an_anion_over_that_travel_e": -1.99, "images": {"charge_switched_uC_per_cm2": [0.0, 6.9, 17.2, 31.4, 50.1, 72.9, 91.4, 108.3, 122.6, 133.5, 140.7], "energy_meV_per_formula_unit": [0.0, 7.4, 36.5, 76.0, 114.4, 134.8, 119.6, 83.1, 44.6, 16.8, 8.6], "largest_force_left_eV_per_A": 0.04}}, "top": {"r²SCAN+rVV10": {"a_b_c_A": [5.191, 4.977, 5.011], "angles_deg": [89.9, 90.0, 90.0], "volume_per_cation_site_A3": 32.36, "by_element": {"Ga": {"coordination": 5.1, "bond_A": 1.973, "bader_charge_e": 2.0}, "Hf": {"coordination": 6.2, "bond_A": 2.113, "bader_charge_e": 2.72}, "Zr": {"coordination": 6.2, "bond_A": 2.122, "bader_charge_e": 2.67}, "O": {"coordination": 3.1, "bond_A": 2.095, "bader_charge_e": -1.35}}, "mean_anion_shifts_from_fluorite_A": {"tetragonal_along_a": 0.367, "polar_along_c": 0.627, "antipolar_along_c": 0.627}, "mean_stress_in_the_plane_GPa": -2.1}, "gap_eV": {"r²SCAN+rVV10": 3.8, "HSE06": 4.94}}}}, "easiest_uniform_route": {"r²SCAN+rVV10": "with the layers changing roles", "r²SCAN": "with the layers changing roles", "PBEsol": "with the layers changing roles", "LDA": "with the layers changing roles", "HSE06": "with the layers changing roles"}, "lowest_free_path_found": {"search": "PET-MAD relaxed 14 paths, towards 3 reversed states. The one that was kept, by its r²SCAN+rVV10 top, began as the route with the layers changing roles, taken as a moving front. It has 3 high summits in PET-MAD, of which r²SCAN+rVV10 refined 1.", "barrier_meV_per_formula_unit": {"r²SCAN+rVV10": 31.7, "r²SCAN": 29.8, "PBEsol": 30.2, "LDA": 31.1, "HSE06": 28.2}, "r²SCAN+rVV10": {"barrier_eV_per_cell": 1.01, "barrier_over_the_lowest_uniform_one": 0.68, "rows_of_oxygen_at_the_top": {"under a fifth of the way": 0, "on their way": 5, "over four fifths of the way": 11}}, "top": {"r²SCAN+rVV10": {"a_b_c_A": [5.191, 4.977, 5.104], "angles_deg": [90.0, 89.0, 90.0], "volume_per_cation_site_A3": 32.96, "by_element": {"Ga": {"coordination": 4.6, "bond_A": 1.932, "bader_charge_e": 2.01}, "Hf": {"coordination": 6.6, "bond_A": 2.12, "bader_charge_e": 2.73}, "Zr": {"coordination": 6.4, "bond_A": 2.124, "bader_charge_e": 2.68}, "O": {"coordination": 3.3, "bond_A": 2.11, "bader_charge_e": -1.35}}, "mean_anion_shifts_from_fluorite_A": {"tetragonal_along_a": 0.323, "polar_along_c": -0.174, "antipolar_along_c": 0.181}, "mean_stress_in_the_plane_GPa": -5.2}, "gap_eV": {"r²SCAN+rVV10": 4.01, "HSE06": 5.13}}}, "changes": {"from": "Hf0.5Zr0.5O2 with Ga on 6.25% of the cation sites and compensating vacancies on 1.56% of the O sites, as a (001) film at 0% biaxial strain", "the barrier to uniform reversal by the tetragonal structure, in meV per formula unit": {"r²SCAN+rVV10": 5.3, "r²SCAN": 7.4, "PBEsol": 4.1, "LDA": 3.2, "HSE06": 5.1, "methods_agree_on_the_sign": "yes"}, "the barrier to uniform reversal with the layers changing roles, in meV per formula unit": {"r²SCAN+rVV10": 4.8, "LDA": 2.6, "HSE06": 4.7, "methods_agree_on_the_sign": "yes among these, but there is no value in r²SCAN and PBEsol", "note": "The other case's record lists a doubt on this."}, "the barrier to uniform reversal across the cation planes, in meV per formula unit": {"r²SCAN+rVV10": -8.8, "r²SCAN": -11.1, "PBEsol": -8.4, "LDA": -6.3, "HSE06": -11.8, "methods_agree_on_the_sign": "yes"}, "the barrier on the lowest free path found, in meV per formula unit": {"r²SCAN+rVV10": 2.8, "r²SCAN": 3.3, "PBEsol": 2.4, "LDA": 1.5, "HSE06": 3.0, "methods_agree_on_the_sign": "too close to tell"}, "the polarisation that reverses by the tetragonal structure, in μC/cm²": {"r²SCAN+rVV10": 3.6, "r²SCAN": 4.0, "PBEsol": 3.4, "LDA": 2.7, "methods_agree_on_the_sign": "yes"}, "the polarisation that reverses across the cation planes, in μC/cm²": {"r²SCAN+rVV10": -0.8, "r²SCAN": -1.2, "PBEsol": -0.7, "LDA": 0.1, "methods_agree_on_the_sign": "too close to tell"}}, "r²SCAN+rVV10_structure_at_the_top_with_the_layers_changing_roles": {"cell_A": [[10.382, 0.0, 0.0], [0.0, 9.953, 0.0], [0.242, 0.038, 10.188]], "fractional_positions": {"Ga": "0.9963 0.9987 0.0167; 0.2274 0.5072 0.2749", "Hf": "0.0114 0.9917 0.5296; 0.9925 0.2446 0.7781; 0.0133 0.4897 0.5219; 0.9950 0.7567 0.2662; 0.2621 0.2645 0.5219; 0.2598 0.7465 0.5126; 0.4954 0.2532 0.2787; 0.4889 0.2579 0.7845; 0.5101 0.4965 0.0325; 0.5135 0.4918 0.5279; 0.4928 0.7466 0.2746; 0.7376 0.9968 0.7748; 0.7581 0.2518 0.0276; 0.7624 0.2529 0.5271; 0.7572 0.7576 0.0286", "Zr": "0.9967 0.2444 0.2638; 0.0058 0.5004 0.0221; 0.9796 0.7478 0.7656; 0.2411 0.0093 0.2709; 0.2586 0.0183 0.7562; 0.2582 0.2733 0.0385; 0.2438 0.5019 0.7710; 0.2591 0.7504 0.0306; 0.5021 0.9950 0.0295; 0.5069 0.9923 0.5240; 0.4866 0.7522 0.7755; 0.7448 0.9990 0.2740; 0.7494 0.4976 0.2746; 0.7409 0.4930 0.7749; 0.7564 0.7534 0.5210", "O": "0.1557 0.1337 0.1411; 0.0842 0.1091 0.3792; 0.1620 0.1130 0.6152; 0.0850 0.0821 0.8710; 0.1024 0.3788 0.1479; 0.1578 0.3753 0.3970; 0.1084 0.3620 0.6501; 0.1428 0.3713 0.8982; 0.1599 0.6183 0.1383; 0.0837 0.6155 0.3775; 0.1587 0.6092 0.6229; 0.0946 0.6402 0.8864; 0.0997 0.8748 0.1107; 0.1478 0.8649 0.3899; 0.1097 0.8693 0.6643; 0.4070 0.1468 0.1302; 0.3406 0.1316 0.3853; 0.4077 0.1305 0.6422; 0.3298 0.1556 0.8808; 0.3539 0.4024 0.1636; 0.4106 0.3672 0.4147; 0.3592 0.3807 0.6549; 0.3948 0.3933 0.9050; 0.4165 0.6546 0.1139; 0.3369 0.6254 0.3696; 0.4085 0.6337 0.6279; 0.3338 0.6445 0.8750; 0.3523 0.8893 0.1478; 0.3981 0.8734 0.3967; 0.3553 0.8782 0.6391; 0.3754 0.8914 0.8935; 0.6558 0.1094 0.1269; 0.5877 0.1107 0.3788; 0.6643 0.1048 0.6240; 0.5792 0.1036 0.8741; 0.6074 0.3641 0.1504; 0.6544 0.3665 0.4007; 0.6080 0.3599 0.6509; 0.6424 0.3601 0.9015; 0.6606 0.6086 0.1261; 0.5895 0.6091 0.3782; 0.6629 0.6051 0.6246; 0.5816 0.6036 0.8717; 0.6028 0.8647 0.1473; 0.6456 0.8657 0.3970; 0.6047 0.8630 0.6485; 0.6398 0.8617 0.8990; 0.9081 0.1251 0.1204; 0.8368 0.1426 0.3742; 0.9140 0.1343 0.6290; 0.8298 0.1431 0.8714; 0.8566 0.3753 0.1481; 0.9033 0.3828 0.3970; 0.8602 0.3772 0.6511; 0.8964 0.3811 0.8993; 0.9077 0.6346 0.1290; 0.8387 0.6456 0.3706; 0.9075 0.6318 0.6244; 0.8352 0.6358 0.8798; 0.8499 0.8719 0.1572; 0.9008 0.8858 0.3994; 0.8544 0.8801 0.6487; 0.8986 0.8842 0.9037"}}, "run_times": ["tighter r²SCAN+rVV10 relaxations of the phases in our DFT code, 6 runs (95 atoms): 60 to 167 s each on 8 vCPUs (AMD EPYC, Intel Xeon).", "one route's r²SCAN+rVV10 relaxations and elastic bands in our DFT code, with starts and steps from PET-MAD, 3 runs (95 atoms): 844 to 2,129 s each on 8 vCPUs (AMD EPYC, Intel Xeon).", "a search for paths with PET-MAD, and its r²SCAN+rVV10 saddles in our DFT code, 2 runs (95 atoms): 1,113 to 1,577 s each on 16 vCPUs (AMD EPYC, Intel Xeon).", "r²SCAN+rVV10 single points in our DFT code, with a search for lower electronic states and Bader charges (95 atoms): 4,406 s on 8 vCPUs (Intel Xeon).", "the phases, bands and saddle relaxed again in r²SCAN, in our DFT code, with steps from PET-MAD (95 atoms): 5,326 s on 8 vCPUs (Intel Xeon).", "tighter r²SCAN relaxations of the phases in our DFT code (95 atoms): 352 s on 8 vCPUs (AMD EPYC).", "r²SCAN single points in our DFT code, with a search for lower electronic states (95 atoms): 827 s on 8 vCPUs (AMD EPYC).", "the phases, bands and saddle relaxed again in PBEsol, in our DFT code, with steps from PET-MAD (95 atoms): 1,570 s on 8 vCPUs (AMD EPYC).", "tighter PBEsol relaxations of the phases in our DFT code (95 atoms): 602 s on 8 vCPUs (Intel Xeon).", "PBEsol single points in our DFT code, with a search for lower electronic states (95 atoms): 466 s on 8 vCPUs (Intel Xeon).", "the phases, bands and saddle relaxed again in LDA, in our DFT code, with steps from PET-MAD (95 atoms): 3,263 s on 8 vCPUs (Intel Xeon).", "tighter LDA relaxations of the phases in our DFT code (95 atoms): 600 s on 8 vCPUs (Intel Xeon).", "LDA single points in our DFT code, with a search for lower electronic states (95 atoms): 135 s on 8 vCPUs (AMD EPYC).", "HSE06 single points in our DFT code, with a search for lower electronic states (95 atoms): 2,892 s on 16 vCPUs (AMD EPYC).", "r²SCAN+rVV10 single points in our DFT code, with a search for lower electronic states and Berry phases (95 atoms): 3,238 s on 8 vCPUs (Intel Xeon).", "r²SCAN single points in our DFT code, with a search for lower electronic states and Berry phases (95 atoms): 1,611 s on 8 vCPUs (AMD EPYC).", "PBEsol single points in our DFT code, with a search for lower electronic states and Berry phases (95 atoms): 731 s on 8 vCPUs (AMD EPYC).", "LDA single points in our DFT code, with a search for lower electronic states and Berry phases (95 atoms): 1,256 s on 8 vCPUs (Intel Xeon)."]}